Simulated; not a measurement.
{"formula": "Ba3Mg7In4", "space_group": "C2/m", "property": "Bader charges", "method": {"name": "r²SCAN, with Bader's analysis of the density", "program": "our DFT code", "known_error": "In our tests on over 100 crystals, our DFT code's and VASP's mean charges of an element differed by 0.01 e in the median, and by about 0.3 e at most, in perchlorates, where our DFT code's match a calculation with all the electrons."}, "notes": ["Sites are numbered by element in the order of the structure's list, and are given only where an element's atoms differ by 0.05 e or more.", "A Bader charge is not an oxidation state: in a salt it's usually smaller, and in an alloy it also counts how the atoms share the space.", "Our own script averages the atoms' charges, and gives any maximum of the density on a bond between two like atoms of a non-metal or metalloid to those atoms.", "Electrons between the atoms, as in an electride, count as an atom's unless the density has a maximum there."], "values": {"mean_charges_e": {"Ba": 1.11, "Mg": 0.94, "In": -2.48}, "charges_of_unlike_sites_e": {"Ba1": 1.18, "Ba2": 1.07, "Mg1": 0.55, "Mg2": 0.97, "Mg3": 1.15, "Mg4": 0.9}, "mean_basin_volumes_Å3": {"Ba": 30.2, "Mg": 15.2, "In": 54.6}}, "structure": {"cell": {"a": 18.562, "b": 5.113, "c": 10.594, "beta": 124.24}, "sites": [["Ba", "2a", 0, 0, 0], ["Ba", "4i", 0.295, 0, 0.2936], ["Mg", "2c", 0, 0, 0.5], ["Mg", "4i", 0.1516, 0, 0.4245], ["Mg", "4i", 0.3309, 0, 0.9815], ["Mg", "4i", 0.4988, 0, 0.6894], ["In", "4i", 0.1269, 0, 0.8384], ["In", "4i", 0.3455, 0, 0.7134]], "relaxed_in": "r²SCAN", "starting_structure": "a calculated one from the Alexandria database"}, "ground_state": {"method": "r²SCAN", "program": "our DFT code", "energy_above_hull_meV_per_atom": 33, "magnetic_order": "none"}, "run_times": {"this_property": ["Our DFT code, r²SCAN single point with Bader charges (14 atoms, 240 k-points): 20 s on 16 vCPUs (AMD EPYC)."]}}